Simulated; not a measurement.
{"formula": "Pd4Ag3Te", "space_group": "I4/mmm", "property": "Bader charges", "method": {"name": "r²SCAN, with Bader's analysis of the density", "program": "our DFT code", "known_error": "In our tests on over 100 crystals, our DFT code's and VASP's mean charges of an element differed by 0.01 e in the median, and by about 0.3 e at most, in perchlorates, where our DFT code's match a calculation with all the electrons."}, "notes": ["Sites are numbered by element in the order of the structure's list, and are given only where an element's atoms differ by 0.05 e or more.", "A Bader charge is not an oxidation state: in a salt it's usually smaller, and in an alloy it also counts how the atoms share the space.", "Our own script averages the atoms' charges, and gives any maximum of the density on a bond between two like atoms of a non-metal or metalloid to those atoms.", "Electrons between the atoms, as in an electride, count as an atom's unless the density has a maximum there.", "The values leave out spin–orbit coupling."], "values": {"mean_charges_e": {"Pd": -0.15, "Ag": 0.11, "Te": 0.26}, "charges_of_unlike_sites_e": {"Ag1": 0.15, "Ag2": 0.09}, "mean_basin_volumes_Å3": {"Pd": 16.6, "Ag": 16.0, "Te": 19.4}}, "structure": {"cell": {"a": 4.691, "c": 12.186}, "sites": [["Pd", "8g", 0, 0.5, 0.1223], ["Ag", "2a", 0, 0, 0], ["Ag", "4e", 0, 0, 0.2459], ["Te", "2b", 0, 0, 0.5]], "relaxed_in": "r²SCAN", "starting_structure": "a calculated one from the Alexandria database"}, "ground_state": {"method": "r²SCAN", "program": "our DFT code", "energy_above_hull_meV_per_atom": 39, "magnetic_order": "none"}, "run_times": {"this_property": ["Our DFT code, r²SCAN single point with Bader charges (8 atoms, 864 k-points): 22 s on 4 vCPUs (AMD EPYC)."]}}